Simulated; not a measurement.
{"formula": "La5RuAg4", "space_group": "P4/mmm", "property": "plasma frequency and Fermi velocity", "method": {"name": "r²SCAN", "program": "The DFT code and BoltzTraP2 26.3.1", "known_error": "In our tests on 28 metals, its plasma frequencies missed the measured ones by 13% in the median and were mostly too high, most of all in the magnets Fe and FeSn, at 1.7 and 2.6 times the measured."}, "notes": ["BoltzTraP2 interpolated the bands from 220 irreducible k-points. The sums over the Fermi surface are at 300 K, without spin–orbit coupling. The plasma frequency is Drude's, unscreened. All electrons are taken to have one mean free path λ, which isn't calculated. Correlations that make electrons heavier are left out.", "These are the figures of the magnetic order that is given, and can change much with that order."], "caution": "The crystal's structure or ground state is in some doubt; see the notes after the results.", "values": {"plasma_frequency_eV": 3.5, "rms_fermi_velocity_1e5_m_per_s": 3.98, "resistivity_times_mean_free_path_1e-16_ohm_m2": 17.1, "lowest_plasma_frequency_eV": 2.72, "highest_plasma_frequency_eV": 3.83, "resistivity_times_mean_free_path_along_best_axis_1e-16_ohm_m2": 14.3, "resistivity_times_mean_free_path_along_worst_axis_1e-16_ohm_m2": 27.9, "spin_polarisation_of_current_percent": 0}, "structure": {"cell": {"a": 3.687, "c": 19.564}, "sites": [["La", "1a", 0, 0, 0], ["La", "2g", 0, 0, 0.2046], ["La", "2g", 0, 0, 0.4141], ["Ru", "1d", 0.5, 0.5, 0.5], ["Ag", "2h", 0.5, 0.5, 0.1025], ["Ag", "2h", 0.5, 0.5, 0.3055]], "relaxed_in": "r²SCAN", "starting_structure": "a calculated one from the Alexandria database"}, "ground_state": {"method": "r²SCAN", "program": "dft", "energy_above_hull_meV_per_atom": 59, "magnetic_order": "ferromagnetic", "kind_of_order_is_decided_in_this_method": false}, "notes_on_the_results": {"notes": ["The plasma frequency is 3.83 eV in the ab plane and 2.72 along c, with a root mean square of 3.50.", "The resistivity times λ is 14.3 × 10⁻¹⁶ Ω m² in the ab plane and 27.9 along c, with a harmonic mean of 17.1.", "The mean plasma frequency is 2.47 eV for the majority spin and 2.48 eV for the minority spin, which add in squares. In these sums the two spins have 0.38 and 0.41 states per eV and atom, with root-mean-square velocities of 4.06 and 3.91 × 10⁵ m/s. With one relaxation time, the current's spin polarisation is 0%.", "The remaining notes are on the crystal's structure and ground state.", "The magnetic order is undecided, since the lowest states are too close to rank with confidence. DFT often gives a metal weak moments that the real one lacks, so this one's may not be real.", "The ground state leaves out spin–orbit coupling, which is strong on Ru, and can change or remove the moments, and with them the order and any gap."]}, "run_times": {"this_property": ["r²SCAN single point with band energies, 5 runs (10 atoms, 392 k-points, spin-polarised): from 33 s (bands at 45 k-points) to 88 s (bands at 320 k-points) on 16 vCPUs (AMD EPYC), summing to 5.4 min.", "BoltzTraP2, band interpolation and Boltzmann transport, 3 runs (10 atoms, 17 bands): from 6 s (45 irreducible k-points) to 6 s (220 irreducible k-points) on 4 vCPUs (AMD EPYC), summing to 18 s.", "Together these used 88 vCPU-minutes."]}}